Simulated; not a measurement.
{"formula": "C12H16N6Zn", "space_group": "Fddd", "property": "refractive index and optical absorption", "method": {"name": "r²SCAN+rVV10 by independent particles, moved to HSE06's gap, without excitons, local fields, phonons or spin–orbit coupling", "program": "dft", "known_error": "In our tests on three crystals of molecules or rare-gas atoms the refractive index was 6 to 9% too high, partly because their relaxed cells are denser than the measured ones."}, "notes": ["Local fields, which are strong in a molecule or a molecular ion, would lower the index most along its bonds, and can halve the birefringence.", "The onsets rest on HSE06's gap, which is too narrow in such crystals, and leave out excitons, which lower a real edge and so take back much of that error, or reverse it. In our two tests, that gap lay 0.3 and 0.4 eV above the measured edge of absorption.", "Coordinates of k are in the reciprocal axes of the conventional cell.", "The remaining notes are on the crystal's structure and ground state.", "In a crystal of molecules, the gap in r²SCAN+rVV10 was typically 35 to 45% narrower than by G₀W₀ in our tests."], "values": {"refractive_index_at_long_wavelengths": 1.77, "electronic_permittivity": 3.14, "refractive_index_at_589_nm": 1.82, "refractive_index_at_589_nm_by_polarisation": {"along a": 1.6, "along b": 1.75, "along c": 2.07}, "birefringence_at_long_wavelengths": 0.425, "birefringence_at_589_nm": 0.47, "abbe_number": 21, "onset_of_direct_absorption_at_1_per_μm_eV": 4.14, "onset_above_band_gap_eV": 0.02, "onset_of_direct_absorption_at_10_per_μm_eV": 4.37, "direct_absorption_at_589_nm_per_μm": 0, "efficiency_of_an_ideal_solar_cell_0.5_μm_thick_by_direct_absorption_percent": 0.0}, "structure": {"origin_choice": 2, "cell": {"a": 7.293, "b": 16.014, "c": 21.84}, "sites": [["Zn", "8a", 0.125, 0.125, 0.125], ["C", "16g", 0.125, 0.125, 0.2757], ["C", "16g", 0.125, 0.125, 0.3399], ["C", "32h", 0.0367, 0.0123, 0.7133], ["C", "32h", 0.0374, 0.0557, 0.2464], ["N", "16g", 0.125, 0.125, 0.3933], ["N", "32h", 0.0203, 0.0495, 0.187], ["H", "32h", 0.0383, 0.2443, 0.4246], ["H", "32h", 0.0744, 0.2923, 0.9379], ["H", "32h", 0.1064, 0.0593, 0.7407], ["H", "32h", 0.1325, 0.2635, 0.5701]], "relaxed_in": "r²SCAN+rVV10", "starting_structure": "a measured one from the Crystallography Open Database"}, "ground_state": {"method": "r²SCAN+rVV10", "program": "dft", "energy_above_hull_meV_per_atom": 150, "magnetic_order": "none"}, "notes_on_the_results": {"notes": ["Every transition is moved up by 0.87 eV, which makes the least direct gap 4.13 eV, as in HSE06. That is also its band gap, to within 0.02 eV.", "The transition across r²SCAN+rVV10's least direct gap, at a point near k = (0.28, 1, 1), is weak: its Kane energy 2|p|²/m is 0.22 eV, as a mean over polarisations (0.66 along a, 0.00 along b and 0.00 along c). The first transition at that point whose mean Kane energy is 1 eV or more lies 1.20 eV higher.", "Some polarisation reaches 1 per μm at 4.13 eV, and at 4.26 eV all of them do, a spread of 0.12 eV. By axis, it is first reached at 4.13 eV along a, 4.18 eV along b and 4.26 eV along c.", "Up to 11 eV, the mean ε₂, smoothed by 0.1 eV, has peaks of 3.0 at 4.5 eV, 6.7 at 5.5 eV, 3.2 at 7.0 eV and 2.7 at 9.0 eV.", "The remaining notes are on the crystal's structure and ground state.", "Its volume ends 6% smaller than in the measured structure from which it began. The calculation leaves out thermal and zero-point expansion."]}, "run_times": {"this_property": ["HSE06 single point with band energies (70 atoms, 12 k-points, bands at 7 k-points): 70 s on 16 vCPUs (Intel Xeon).", "r²SCAN+rVV10 single point with independent-particle optics (70 atoms, 24 k-points, 267 bands, k·p interpolation between the k-points): 25 s on 16 vCPUs (AMD EPYC).", "r²SCAN+rVV10 single point with independent-particle optics (70 atoms, 24 k-points, 1 k-point for the optics, 96 empty bands): 39 s on 16 vCPUs (Intel Xeon).", "Together these used 36 vCPU-minutes."]}}